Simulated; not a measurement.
{"formula": "KGdZnTe3", "space_group": "Cmcm", "property": "band gap", "method": {"name": "HSE06, without phonons or spin–orbit coupling, but for the values that name the coupling", "program": "dft", "known_error": "In our tests on 150 semiconductors to which it gave 1 to 4 eV, HSE06 missed the measured gap by 0.3 eV on average, and was up to about 1 eV too narrow in ionic ones."}, "notes": ["Whether the gap is direct is judged in the zone of the magnetic cell, which is twice as large as the crystal's primitive cell and folds its bands.", "That is with the moments along c, and is only an estimate, since a magnet's band edges may be other states in the two methods.", "The remaining notes are on the crystal's structure and ground state.", "r²SCAN+rVV10 can choose the wrong magnetic order, or give one to a crystal that really has none."], "caution": "The crystal's structure or ground state is in some doubt; see the notes after the results.", "values": {"band_gap_eV": 2.06, "gap_type": "indirect", "least_direct_gap_eV": 2.14, "band_gap_with_spin_orbit_eV": 1.84}, "structure": {"cell": {"a": 4.381, "b": 15.376, "c": 11.669}, "sites": [["K", "4c", 0, 0.2493, 0.25], ["Gd", "4a", 0, 0, 0], ["Zn", "4c", 0, 0.5367, 0.25], ["Te", "4c", 0, 0.9296, 0.25], ["Te", "8f", 0, 0.3663, 0.564]], "relaxed_in": "r²SCAN+rVV10", "starting_structure": "a calculated one, made by putting other elements into a structure from the Materials Project or the Crystallography Open Database and relaxing it with the learned potential PET-OMat"}, "ground_state": {"method": "r²SCAN+rVV10", "program": "dft", "energy_above_hull_meV_per_atom": 15, "band_gap_eV": 1.74, "band_gap_with_spin_orbit_eV": 1.52, "magnetic_order": "antiferromagnetic"}, "notes_on_the_results": {"notes": ["The gap with spin–orbit coupling is HSE06's, less the 0.22 eV that the coupling takes from the gap in r²SCAN+rVV10 on this structure.", "The remaining notes are on the crystal's structure and ground state.", "The ground state's band edges weren't searched for again with spin–orbit coupling, so its gap with that may be too wide."]}, "run_times": {"this_property": ["HSE06 single point with band energies (24 atoms, 12 k-points, bands at 6 k-points, spin-polarised): 2.3 min on 32 vCPUs (Intel Xeon).", "PBEsol+U single point (24 atoms, 4 k-points, spin-polarised): 17 s on 4 vCPUs (Intel Xeon).", "HSE06 single point (24 atoms, 12 k-points, spin-polarised): 47 s on 32 vCPUs (Intel Xeon).", "Together these used 1.7 vCPU-hours."]}}